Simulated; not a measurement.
{"formula": "CaFe2Al10", "space_group": "Cmcm", "property": "orbital make-up of the electronic states", "method": {"name": "r²SCAN, with Löwdin's projections of the states", "program": "our DFT code", "known_error": "In our tests on 61 crystals, our DFT code and VASP agreed within 0.05 eV on a centre and 1 point on a share nine times in ten, but another choice of orbitals often changes a share by 10 to 60% of itself, and typically moves a centre by 0.1 eV, or by 0.3 for an early metal's d and 0.7 for a metal's p."}, "notes": ["Our DFT code projects the states on free atoms' orbitals, made orthogonal by Löwdin's method, and our own script averages over energy, so counts and shares are approximate.", "A shell's centre is the mean energy of the middle 80% of its filled states, over all its element's atoms, and its marks are the means around their 10% and 90% points. Its count includes its share of the bonds, so a formally empty shell has one too.", "Energies are from the Fermi level, and states are counted down to −12 eV, or −17 for Al 3p. A shell may have gaps between its marks, so its centre is a mean and needn't be a level. Weight in a distant band can pull a mark far out, and the centre too.", "Densities of states are of both spins, and are converged to about 5%, except beside narrow peaks and in dips. Those at the Fermi level are averaged over about 0.1 eV, so beside a steep edge they take in its tail.", "The rest of the states lies in shells that aren't named, such as most elements' outer s, or in no orbital, as between the atoms. Most metals' empty p shells aren't projected on, so their neighbours' counts and shares take in part of that weight.", "The empty d shell of Ca is projected on for the shares, and not for the counts.", "The d shell of Ca is wide enough to take in part of the neighbours' states, so its weight at the Fermi level can be too high.", "The remaining notes are on the crystal's structure and ground state.", "r²SCAN can give a metal moments that are too large, or that the real one lacks, and can choose the wrong order."], "caution": "The crystal's structure or ground state is in some doubt; see the notes after the results.", "structure": {"cell": {"a": 8.9, "b": 10.15, "c": 8.98}, "sites": [["Ca", "4c", 0, 0.1232, 0.25], ["Fe", "8d", 0.25, 0.25, 0], ["Al", "8e", 0.2295, 0, 0], ["Al", "8f", 0, 0.1615, 0.5973], ["Al", "8f", 0, 0.3766, 0.0502], ["Al", "8g", 0.1524, 0.6248, 0.25], ["Al", "8g", 0.2305, 0.3599, 0.25]], "relaxed_in": "r²SCAN", "starting_structure": "a calculated one from the Alexandria database"}, "values": {"filled_shells": {"Fe 3d": {"electrons_per_atom": 7.1, "centre_eV": -1.85, "lower_mark_eV": -3.7, "upper_mark_eV": -0.7}, "Al 3p": {"electrons_per_atom": 2.3, "centre_eV": -4.03, "lower_mark_eV": -8.4, "upper_mark_eV": -1.0}}, "states_at_the_fermi_level_per_eV_per_atom": 0.2, "mean_states_per_eV_per_atom_in_ranges_from_the_fermi_level": {"−1.5 to 0 eV": 0.54, "−0.3 to 0 eV": 0.22, "0 to 0.3 eV": 0.35, "0 to 1.5 eV": 0.39}, "shares_at_the_fermi_level_percent": {"Al 3p": 40, "Fe 3d": 37, "Ca 3d": 5, "the rest": 19}, "states_at_the_fermi_level_per_eV_per_atom_of_its_element": {"Ca 3d": 0.13, "Fe 3d": 0.48, "Al 3p": 0.1}}, "ground_state": {"method": "r²SCAN", "program": "our DFT code", "energy_above_hull_meV_per_atom": 0, "magnetic_order": "ferromagnetic", "kind_of_order_is_decided_in_this_method": false}, "notes_on_the_results": {"notes": ["Within 1.5 eV of the Fermi level the density of states, per eV and atom and averaged over about 0.1 eV, is highest (0.79) at the lower end of that range. Within 1.5 eV of the Fermi level it is lowest (0.18) at −0.05 eV.", "The remaining notes are on the crystal's structure and ground state.", "The magnetic order is undecided, since the lowest states are too close to rank with confidence."]}, "run_times": {"this_property": ["Our DFT code, r²SCAN single point with density of states, 2 runs (26 atoms, 144 k-points, 800-point k-mesh for the density of states, spin-polarised): 2.2 to 2.3 min each on 16 vCPUs (AMD EPYC).", "Of these, the runs added for the analysis of the shells (methods run: r²SCAN) used 37 vCPU-minutes.", "Of these, the runs added for the analysis of the Fermi level (methods run: r²SCAN) used 35 vCPU-minutes.", "A calculation may also rest on runs that weren't added for it."]}}